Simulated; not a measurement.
{"formula": "LiBiMo2O8", "space_group": "I-4", "property": "relaxed structure and formation energy", "method": {"name": "r²SCAN", "program": "dft", "known_error": "On oxides and halides in our tests, it missed measured formation enthalpies by 0.07 eV per atom and volumes by 1% on average. Its competing phases and elements may have used any of our builds. Put on one zero, their energies agreed within 0.13 meV per atom in nine of ten, but about one magnetic run in fifty ended in another state."}, "notes": ["A learned potential took the relaxation's first steps, and DFT finished it. No distortion of lower symmetry was looked for, except any that an order of spins or orbitals brings, so the crystal may be unstable against one.", "The values with spin–orbit coupling rest on a further run, with no atom moved. All the others leave it out. In our tests on four compounds of Pb, formation energies lay 0.12 eV per atom below measured enthalpies on average without the coupling, and 0.03 below with it.", "The hull is built from a list of measured and predicted phases of these elements, in the same method. Most of those were relaxed by a learned potential and then loosely by DFT, which in a few left the potential's cell as it was.", "In our tests the cohesive energies of 22 transition metals missed by 0.4 eV per atom on average, and a compound carries its elements' errors in proportion.", "Without spin–orbit coupling, which lowers free atoms of Tl, Pb, Bi and Po, the cohesive energy is too high.", "A label such as Mo1 counts that element's sites, in the structure's order.", "The formation energy is relative to bcc Li, rhombohedral Bi, bcc Mo and O₂ molecules.", "Our list of phases has no other structure of this formula, so none was compared.", "With spin–orbit coupling a gap in r²SCAN is usually too narrow, so it needn't be nearer the real one than the gap without."], "structure": {"cell": {"a": 5.212, "c": 11.271}, "sites": [["Li", "2a", 0, 0, 0], ["Bi", "2c", 0, 0.5, 0.25], ["Mo", "2b", 0, 0, 0.5], ["Mo", "2d", 0, 0.5, 0.75], ["O", "8g", 0.1519, 0.2554, 0.835], ["O", "8g", 0.1543, 0.7603, 0.4134]], "relaxed_in": "r²SCAN", "before_relaxation": {"source": "a calculated one from the Open Quantum Materials Database", "space_group": "I-4", "cell": {"a": 5.198, "c": 11.242}, "sites": [["Li", "2a", 0, 0, 0], ["Bi", "2c", 0, 0.5, 0.25], ["Mo", "2b", 0, 0, 0.5], ["Mo", "2d", 0, 0.5, 0.75], ["O", "8g", 0.1523, 0.2525, 0.8373], ["O", "8g", 0.159, 0.7567, 0.4136]]}}, "values": {"formation_energy_eV_per_atom": -2.024, "energy_above_hull_meV_per_atom": 9, "cohesive_energy_eV_per_atom": 5.18, "band_gap_eV": 2.77, "gap_is_direct": false, "least_direct_gap_eV": 3.26, "density_g_per_cm3": 5.81, "volume_Å3_per_atom": 12.76, "magnetic_order": "none", "formation_energy_with_spin_orbit_eV_per_atom": -1.976, "band_gap_with_spin_orbit_eV": 2.47, "least_direct_gap_with_spin_orbit_eV": 2.93, "dimensions_of_bonding": 3, "is_polar": false, "nearest_neighbours_Å": {"Mo–O": 1.78, "Li–O": 2.42, "Bi–O": 2.43}, "neighbours": {"Li": "8 O (4 at 2.42 and 4 at 2.46 Å) [LiO₈ triangular dodecahedron]", "Bi": "8 O (4 at 2.43 and 4 at 2.45 Å) [BiO₈ triangular dodecahedron]", "Mo1": "4 O at 1.78 Å [MoO₄ tetrahedron]", "Mo2": "4 O at 1.78 Å [MoO₄ tetrahedron, angles 107 to 115°]", "O1": "1 Mo at 1.78 Å, 1 Li at 2.42 Å and 1 Bi at 2.45 Å", "O2": "1 Mo at 1.78 Å, 1 Bi at 2.43 Å and 1 Li at 2.46 Å"}, "shortest_distances_of_other_pairs_Å": {"Li–Mo": 3.69, "Bi–Mo": 3.69, "Li–Bi": 3.84, "Mo–Mo": 3.84}, "lowest_mixture_of_other_formulas": [{"formula": "Bi2Mo3O12", "space_group": "P2_1/c", "share_of_atoms": 0.531, "formation_energy_eV_per_atom": -1.909, "structure_is_from": "the Materials Project"}, {"formula": "Li8Bi2Mo7O28", "space_group": "I-4", "share_of_atoms": 0.469, "formation_energy_eV_per_atom": -2.172, "structure_is_from": "the Materials Project"}], "energy_above_that_mixture_meV_per_atom": 9}, "notes_on_the_results": {"notes": ["Through its 8 O, Li shares edges with 4 Bi, and corners with 8 Mo. Through its 8 O, Bi shares edges with 4 Li, and corners with 8 Mo. Through its 4 O, each Mo shares corners with 4 Li and 4 Bi.", "The relaxed crystal is itself among the listed phases, one from OQMD.", "No moments survive from a start with parallel spins.", "The band gap is indirect, from the zone-boundary point k = (0.5, 0.5, 0.5) to the zone-boundary point k = (0.5, 0, 0.5). The least direct gap lies at a point near k = (0.51, 0.22, 0.33). Here k is in the reciprocal axes of the conventional cell.", "Without spin–orbit coupling, a wide gap in r²SCAN of an oxide of Bi is typically within about 10% of the measured edge of absorption."]}, "run_times": {"relaxation_and_ground_state": ["The learned potential PET-MAD, first guess at the structure, which DFT may not use (12 atoms): 23 s on 4 vCPUs (AMD EPYC).", "r²SCAN single point, 2 runs (12 atoms): 6 s (36 k-points) and 13 s (75 k-points, spin-polarised) on 4 vCPUs (Intel Xeon).", "r²SCAN relaxation (12 atoms, 75 k-points, 7 steps): 16 s on 4 vCPUs (Intel Xeon).", "r²SCAN relaxation (12 atoms, 245 k-points, 2 steps): 6 s on 16 vCPUs (AMD EPYC).", "r²SCAN single point with band energies, 3 runs (12 atoms, 75 k-points): from 11 s (bands at 15 k-points) to 21 s (bands at 82 k-points) on 4 vCPUs (Intel Xeon), summing to 50 s.", "r²SCAN+SOC single point with band energies (12 atoms, 36 k-points, bands at 11 k-points): 26 s on 4 vCPUs (Intel Xeon).", "r²SCAN+SOC single point with band energies (12 atoms, 36 k-points, with a search for the band edges over many further k-points): 9 s on 16 vCPUs (Intel Xeon).", "Together these used 13 vCPU-minutes."]}}